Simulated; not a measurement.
{"formula": "Ca4Nb2O9", "space_group": "P-1", "property": "Bader charges", "method": {"name": "r²SCAN, with Bader's analysis of the density", "program": "our DFT code", "known_error": "In our tests on over 100 crystals, our DFT code's and VASP's mean charges of an element differed by 0.01 e in the median, and by about 0.3 e at most, in perchlorates, where our DFT code's match a calculation with all the electrons."}, "notes": ["Sites are numbered by element in the order of the structure's list, and are given only where an element's atoms differ by 0.05 e or more.", "A Bader charge is not an oxidation state: in a salt it's usually smaller, and in an alloy it also counts how the atoms share the space.", "Our own script averages the atoms' charges, and gives any maximum of the density on a bond between two like atoms of a non-metal or metalloid to those atoms.", "The remaining notes are on the crystal's structure and ground state.", "In a wide-gap oxide of Ti, V, Nb, Ta, Mo or W, the gap in r²SCAN is typically 0 to 15% below the measured edge of absorption, by our tests."], "caution": "The crystal's structure or ground state is in some doubt; see the notes after the results.", "structure": {"cell": {"a": 8.023, "b": 9.749, "c": 11.291, "alpha": 72.29, "beta": 88.52, "gamma": 66.96}, "sites": [["Ca", "1a", 0, 0, 0], ["Ca", "1b", 0, 0, 0.5], ["Ca", "2i", 0.0352, 0.3639, 0.4121], ["Ca", "2i", 0.1164, 0.3128, 0.9361], ["Ca", "2i", 0.2289, 0.0122, 0.7296], ["Ca", "2i", 0.3032, 0.9885, 0.2569], ["Ca", "2i", 0.3368, 0.3303, 0.6652], ["Ca", "2i", 0.3727, 0.6884, 0.068], ["Ca", "2i", 0.4552, 0.6294, 0.6017], ["Nb", "1d", 0.5, 0, 0], ["Nb", "1f", 0.5, 0, 0.5], ["Nb", "2i", 0.1499, 0.6742, 0.8269], ["Nb", "2i", 0.1635, 0.6838, 0.3259], ["Nb", "2i", 0.3391, 0.3406, 0.1652], ["O", "2i", 0.0525, 0.353, 0.6178], ["O", "2i", 0.0665, 0.7646, 0.1516], ["O", "2i", 0.0921, 0.8844, 0.3443], ["O", "2i", 0.1105, 0.2641, 0.1734], ["O", "2i", 0.1612, 0.8333, 0.8911], ["O", "2i", 0.1662, 0.7804, 0.6608], ["O", "2i", 0.1907, 0.4876, 0.7849], ["O", "2i", 0.1903, 0.522, 0.0213], ["O", "2i", 0.2326, 0.0874, 0.5011], ["O", "2i", 0.245, 0.4362, 0.2893], ["O", "2i", 0.2752, 0.9851, 0.0582], ["O", "2i", 0.2822, 0.5498, 0.4986], ["O", "2i", 0.3804, 0.1133, 0.8287], ["O", "2i", 0.4075, 0.6488, 0.2766], ["O", "2i", 0.4201, 0.209, 0.0431], ["O", "2i", 0.4602, 0.6008, 0.8535], ["O", "2i", 0.4705, 0.1322, 0.3094], ["O", "2i", 0.4883, 0.8306, 0.4456]], "relaxed_in": "r²SCAN", "starting_structure": "a calculated one from the Materials Project"}, "values": {"mean_charges_e": {"Ca": 1.59, "Nb": 2.82, "O": -1.34}, "charges_of_unlike_sites_e": {"O1": -1.36, "O2": -1.34, "O3": -1.32, "O4": -1.32, "O5": -1.33, "O6": -1.29, "O7": -1.32, "O8": -1.32, "O9": -1.36, "O10": -1.28, "O11": -1.35, "O12": -1.39, "O13": -1.36, "O14": -1.35, "O15": -1.36, "O16": -1.28, "O17": -1.35, "O18": -1.36}, "mean_basin_volumes_Å3": {"Ca": 11.6, "Nb": 9.1, "O": 14.2}}, "ground_state": {"method": "r²SCAN", "program": "our DFT code", "energy_above_hull_meV_per_atom": 22, "magnetic_order": "none"}, "notes_on_the_results": {"notes": ["The remaining notes are on the crystal's structure and ground state.", "The crystal lies 22 meV per atom above another structure of this formula, one from the Materials Project in space group P2_1/c."]}, "run_times": {"this_property": ["Our DFT code, r²SCAN single point with Bader charges (60 atoms, 60 k-points): 70 s on 16 vCPUs (Intel Xeon)."]}}